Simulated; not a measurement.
{"formula": "Mg2HgS3", "space_group": "Fdd2", "property": "Pockels effect", "method": {"name": "r²SCAN perturbation theory for χ⁽²⁾, the Raman tensors, the Born charges and the vibrations at Γ, in a clamped cell at 0 K and at low optical frequency", "program": "The DFT code, with our own scripts for combining those by Veithen, Gonze and Ghosez's formula", "known_error": "In our tests on ten bulk crystals with gaps over 1.5 eV in r²SCAN, a main entry was typically 16% from the measured one and 0.6 to 1.3 times it, but three or four times off against films of AlN and GaN, and other entries were rougher."}, "notes": ["r is in Voigt's notation, with x, y and z along a, b and c. Symmetry gives the entries that aren't listed, and all change sign in the inverted crystal.", "Each largest value is over all polarisations of the light and directions of the field. The field's sense, which isn't given, is the one that makes r positive, and its parts' signs follow that.", "A field E changes the refractive index n by −n³rE/2.", "A direction in square brackets is a lattice vector's.", "The tests that give the known error had no compound of Hg.", "The values leave out spin–orbit coupling.", "The remaining notes are on the crystal's structure and ground state.", "The gap in r²SCAN is typically 20 to 30% too narrow, by our tests."], "values": {"largest_r_pm_per_V": 5.5, "largest_n3r_pm_per_V": 59.5, "largest_n3r_over_the_permittivity_along_the_field_pm_per_V": 6.12, "of_the_largest_r": {"light_polarised": "along a", "field": "along c", "electrons_part_pm_per_V": 2.06, "ions_part_pm_per_V": 3.44, "clamped_permittivity_along_the_field": 9.87, "vibrations_that_give_most": [{"frequency_cm-1": 60, "part_pm_per_V": 2.66, "kinetic_energy": "36% on Hg, 36% on S and 29% on Mg"}, {"frequency_cm-1": 29, "part_pm_per_V": 0.6, "kinetic_energy": "86% on Hg and 11% on S"}]}, "of_the_largest_n3r_over_the_permittivity": {"light_polarised": "at θ = 67° from z and φ = 0° from x", "field": "along [101]", "refractive_index": 2.21, "r_pm_per_V": 5.45, "electrons_part_pm_per_V": 2.31, "ions_part_pm_per_V": 3.14, "clamped_permittivity_along_the_field": 9.62, "vibrations_that_give_most": [{"frequency_cm-1": 60, "part_pm_per_V": 1.79, "kinetic_energy": "36% on Hg, 36% on S and 29% on Mg"}, {"frequency_cm-1": 69, "part_pm_per_V": 0.56, "kinetic_energy": "38% on S, 31% on Hg and 31% on Mg"}]}, "r_pm_per_V": {"r13": -5.5, "r23": 4.82, "r51": -3.91, "r42": 3.83, "r33": -0.19}, "electrons_parts_pm_per_V": {"r13": -2.06, "r23": 2.11, "r51": -2.07, "r42": 2.1, "r33": -0.15}, "ions_parts_pm_per_V": {"r13": -3.44, "r23": 2.71, "r51": -1.84, "r42": 1.74, "r33": -0.04}, "refractive_indices_for_light_polarised": {"along a": 2.211, "along b": 2.198, "along c": 2.204}}, "structure": {"cell": {"a": 8.116, "b": 24.353, "c": 11.504}, "sites": [["Mg", "8a", 0, 0, 0], ["Mg", "8a", 0, 0, 0.4986], ["Mg", "16b", 0.0015, 0.1657, 0.4978], ["Hg", "16b", 0.0004, 0.3312, 0.4989], ["S", "16b", 0, 0.2455, 0.3684], ["S", "16b", 0.0102, 0.0811, 0.875], ["S", "16b", 0.0092, 0.4173, 0.8775]], "relaxed_in": "r²SCAN", "starting_structure": "a calculated one from the Alexandria database"}, "ground_state": {"method": "r²SCAN", "program": "dft", "energy_above_hull_meV_per_atom": 34, "magnetic_order": "none"}, "notes_on_the_results": {"notes": ["The electrons' response keeps r²SCAN's own gap, which is about 2.2 eV on its k-mesh, though a mesh can miss the band edges. The cell is clamped, as above its acoustic resonances, so the part that a piezoelectric strain adds is left out.", "The product n³r is largest for about the same light and field as r."]}, "run_times": {"this_property": ["r²SCAN DFPT Raman tensors and χ⁽²⁾ with their ground state (24 atoms, 4×4×4 k-mesh, 6×6×6 k-mesh for the density and further k-points of its own for the field's response): 5.2 min on 16 vCPUs (AMD EPYC).", "r²SCAN DFPT Γ-point phonons, permittivity and Born charges with their ground state (24 atoms, 32 k-points, further k-points of its own for the field's response): 3.4 min on 16 vCPUs (AMD EPYC).", "Together these used 2.3 vCPU-hours."]}}